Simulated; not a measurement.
{"formula": "SrCr2(SeO3)4", "space_group": "P2/m", "property": "refractive index and optical absorption", "method": {"name": "r²SCAN+U by independent particles, moved to HSE06's gap, without excitons, local fields, phonons or spin–orbit coupling", "program": "dft", "known_error": "We have no test on magnets, and in our tests on 54 other crystals with direct gaps over 1.2 eV, it missed the refractive index measured below the gap by 3% on average."}, "notes": ["In a magnet one shift for all transitions is crude, and those within an ion's own shell, which colour many such crystals, are missing.", "The onsets share the error of HSE06's gap. In our tests on 44 magnetic insulators of 3d metals, HSE06 missed the measured gap, mostly an edge of absorption, by 0.7 eV on average, and was usually too wide.", "The remaining notes are on the crystal's structure and ground state.", "In our tests on oxides, the gap in r²SCAN with a U missed measured ones by 0.5 eV on average, and was about as often too wide as too narrow.", "r²SCAN+U can choose the wrong magnetic order, or give one to a crystal that really has none."], "caution": "The crystal's structure or ground state is in some doubt; see the notes after the results.", "values": {"refractive_index_at_long_wavelengths": 1.89, "electronic_permittivity": 3.59, "refractive_index_at_589_nm": 1.93, "refractive_index_at_589_nm_by_polarisation": {"at 46° from a": 1.9, "at 44° from c": 1.92, "along b": 1.98}, "birefringence_at_long_wavelengths": 0.078, "birefringence_at_589_nm": 0.083, "abbe_number": 36, "onset_of_direct_absorption_at_1_per_μm_eV": 4.77, "onset_above_band_gap_eV": 0.07, "onset_of_direct_absorption_at_10_per_μm_eV": 5.7, "direct_absorption_at_589_nm_per_μm": 0, "efficiency_of_an_ideal_solar_cell_0.5_μm_thick_by_direct_absorption_percent": 0.0}, "structure": {"cell": {"a": 7.035, "b": 5.348, "c": 7.095, "beta": 91.46}, "sites": [["Sr", "1a", 0, 0, 0], ["Cr", "1c", 0, 0, 0.5], ["Cr", "1e", 0.5, 0.5, 0], ["Se", "2m", 0.4139, 0, 0.7778], ["Se", "2n", 0.2095, 0.5, 0.3951], ["O", "2m", 0.2705, 0, 0.5836], ["O", "2n", 0.4002, 0.5, 0.2577], ["O", "4o", 0.0726, 0.2555, 0.3087], ["O", "4o", 0.3184, 0.236, 0.912]], "relaxed_in": "r²SCAN+U (U = 1 eV on Cr)", "starting_structure": "a guess, made by putting other elements into another crystal's structure, and relaxing or resizing it with learned potentials"}, "ground_state": {"method": "r²SCAN+U", "program": "dft", "energy_above_hull_meV_per_atom": 0, "magnetic_order": "antiferromagnetic"}, "notes_on_the_results": {"notes": ["Every transition is moved up by 1.45 eV, which makes the least direct gap 4.76 eV, as in HSE06. The band gap in HSE06 is 4.70 eV, and without phonons nothing is absorbed between the two.", "The transition across r²SCAN+U's least direct gap is weak: its Kane energy 2|p|²/m is 0.01 eV, as a mean over polarisations. The first transition at that point whose mean Kane energy is 1 eV or more lies 1.99 eV higher.", "Some polarisation reaches 1 per μm at 4.76 eV, and at 4.85 eV all of them do, a spread of 0.09 eV. The first polarisation lies at 43° from a and the last at 38° from a, 80° apart.", "Up to 12 eV, the mean ε₂, smoothed by 0.1 eV, has peaks of 4.5 at 7.0 eV and 5.1 at 8.1 eV.", "The remaining notes are on the crystal's structure and ground state.", "In rougher runs, whose k-points may differ, another magnetic order lies only 1.8 meV per Cr above the one that is given, and has a gap in r²SCAN+U that is about 0.4 eV narrower."]}, "run_times": {"this_property": ["HSE06 single point with band energies (38 atoms, 16 k-points, bands at 5 k-points, spin-polarised): 92 s on 32 vCPUs (AMD EPYC).", "r²SCAN+U single point with independent-particle optics (38 atoms, 96 k-points, 318 bands, k·p interpolation between the k-points, spin-polarised): 4.4 min on 16 vCPUs (AMD EPYC).", "r²SCAN+U single point with independent-particle optics (38 atoms, 96 k-points, 1 k-point for the optics, 90 empty bands, spin-polarised): 1.9 min on 16 vCPUs (AMD EPYC).", "Together these used 2.5 vCPU-hours."]}}